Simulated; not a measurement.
{"property": "XPS core-level shifts at a defect", "host": "monoclinic HfO₂", "formula": "HfO2", "space_group": "P2_1/c", "defect": "Zr on a site of Hf next to a vacancy of O", "symbol": "Zr_Hf–v_O(-2)", "charge": -2, "series": ["Core-level shifts of Zr in monoclinic HfO₂", "Core-level shifts of the host's atoms around a guest on a site of Hf next to a vacancy of O in monoclinic HfO₂"], "method": "Every value is calculated by DFT, and not measured, in the plane-wave PAW program VASP 6.6.1. The cell has 144 sites, on a lattice from r²SCAN in our DFT code, with one mean-value k-point, a cutoff of 410 eV and the PAW files Hf_sv_GW, O and Zr_sv. The start is the lowest state of this charge in an earlier search of many sites, shapes and spins, in r²SCAN and HSE06. Its relaxation is in the meta-GGA r²SCAN, as a closed shell. That state's bonds, charges and core levels are used to choose at most three atoms, within 5.5 Å of the defect. On that structure, r²SCAN, the screened hybrid HSE06 and the GGA PBEsol give each one's binding energy as the difference of two total energies (ΔSCF), without and with a whole core hole. Its electron leaves the cell, the valence electrons relax, and the atoms and the other core electrons are held. The hole has no spin, and there is no spin–orbit coupling. Such an energy holds a constant of the PAW file, so only its shift is given, from a reference in the same supercell. Our own code aligns each cell with the perfect one by its far atoms' core levels, and takes out the potential of a charged defect's images, as Kumagai and Oba's point charges (Phys. Rev. B 89, 195205) in the crystal's calculated static permittivity. Bader charges are from critic2, with the smooth valence density summed in the whole density's basins, so they can differ from all-electron ones. The warm-ups start from neutral atoms' density, which in a charged cell draws a harmless warning from VASP's mixer (BRMIX).", "definitions": "A positive shift is to a higher binding energy. It's that between two peaks of one sample, with one Fermi level, in the limit of few defects. A defect that moves the Fermi level also moves all the peaks together, which isn't counted. A charged defect's own potential is counted, with no screening by free carriers or by a nearby defect of the other sign. The initial-state part is from the Kohn–Sham core level in the ground state, and the screening part is the rest, which is negative where the electrons screen the hole better than at the reference. The final state is the one that an SCF with a closed shell reached, and there are no satellites, widths or intensities. Few atoms lie beside a dilute defect, so a shift doesn't show that its peak could be seen. A small v is a vacancy.", "lab_check": "This method missed its lab check, whose mark was a mean miss of 25%. On 36 shifts of a host's atom with one or two known bonds changed, r²SCAN's mean miss was 0.63 eV, or 56% of the measured shifts' mean size (59% in HSE06 and 52% in PBEsol). Of the 34 that were measured at 0.3 eV or more, it gave 33 the right sign and 1 almost no shift, but it gave the smaller shift of Si–H in silicon the wrong sign. All are lines of O, C, Si, Ge or As, so no metal's line was checked, and none was measured at a lone defect in a bulk crystal. They are of the same bond at a surface, at an interface or in a film, where its strain, screening and charge differ. Our shift was too large in 13 of the 14 where our defect was charged (mostly O–H), and too small in 15 of the 22 where it was neutral. On 6 shifts between two forms of a guest, mostly in heavily doped or implanted samples, r²SCAN's mean miss was 2.55 eV (89%), with every sign right. Most of that miss is from two shifts in SiO₂ between forms of opposite charge, which it made about 2.5 times too large.", "known_error": "In our tests in r²SCAN, a cell about twice as large moved 35 shifts at 16 charged defects by a mean 0.02 eV (1.5% of their mean size) and at most 0.08, and 12 shifts at 6 neutral ones by a mean 0.04 eV (6%) and at most 0.15, at a deep defect in silicon. A cutoff of 600 eV with harder PAW files for the light elements moved 20 shifts by a mean 0.01 eV (0.7%). Like atoms' core levels in the perfect cells differ by up to 0.04 eV, and mostly by under 0.01, so a shift of under 0.1 eV means little. Searching 61 defects again, with three times the random moves, found a lower state at 7 of their 183 stable charges (4%).", "notes": ["In the search for starts, another spin was too close to this closed shell to tell which is lower.", "Any electrons in the empty site are counted in its neighbours' Bader charges, and can be shared out unevenly among like atoms, so only their sum is reliable.", "In our tests on a few gas molecules, this PAW file for Hf, with its frozen core, made Hf 4f shifts from the HfO₂ molecule's line about 0.3 eV (19%) larger than all-electron ΔSCF's in PySCF."], "lines": [{"line": "Zr 3d", "atom": "Zr1", "which": "the defect's own Zr", "neighbours_in_r²SCAN": "6 O at 2.11 to 2.30 Å", "Bader_charge_in_r²SCAN_e": 1.78, "against": "the line of Zr_Hf(0) in the same crystal", "note": "With the hole the far atoms feel only part of the charge that they do of a hole in the perfect crystal (75% in PBEsol). So some charge may have fallen towards that hole, or another final state may lie close by, and this shift is less sure.", "shift_eV": {"r²SCAN": -3.1, "HSE06": -3.51, "PBEsol": -2.73}, "agreement_between_methods": "The three methods agree on the sign. They span 0.78 eV, or 25% of their mean size.", "parts_in_r²SCAN_eV": {"initial_state": -1.97, "screening": -1.13}, "alignment_and_images_included_in_r²SCAN_eV": -0.41, "reference_sites_in_r²SCAN": [{"neighbours": "7 O at 2.05 to 2.26 Å", "Bader_charge_e": 2.66}]}, {"line": "O 1s", "atom": "O4", "which": "the O whose bonds the defect changes most, or one of several such, which is on or near a site of its own, 2.1 Å from the nearest part of the defect", "neighbours_in_r²SCAN": "2 Hf at 1.99 to 2.08 Å and 1 Zr at 2.14 Å", "Bader_charge_in_r²SCAN_e": -1.29, "against": "the line of O on the same kind of site in the perfect crystal", "shift_eV": {"r²SCAN": -0.81, "HSE06": -0.88, "PBEsol": -0.71}, "shift_from_the_mean_line_of_all_its_sites_eV": {"r²SCAN": -1.05, "HSE06": -1.14, "PBEsol": -0.95}, "agreement_between_methods": "The three methods agree on the sign. They span 0.17 eV, or 21% of their mean size.", "parts_in_r²SCAN_eV": {"initial_state": -0.65, "screening": -0.16}, "alignment_and_images_included_in_r²SCAN_eV": -0.38, "reference_sites_in_r²SCAN": [{"share": 0.5, "neighbours": "4 Hf at 2.14 to 2.25 Å", "Bader_charge_e": -1.35, "shift_from_the_mean_eV": 0.24}, {"is_this_atom's": true, "share": 0.5, "neighbours": "3 Hf at 2.04 to 2.14 Å", "Bader_charge_e": -1.29, "shift_from_the_mean_eV": -0.24}]}, {"line": "Hf 4f", "atom": "Hf2", "which": "the Hf whose bonds the defect changes most, or one of several such, which is on or near a site of its own, 2.0 Å from the nearest part of the defect", "neighbours_in_r²SCAN": "6 O at 2.11 to 2.24 Å", "Bader_charge_in_r²SCAN_e": 2.13, "against": "the line of Hf in the perfect crystal", "note": "With the hole the far atoms feel only part of the charge that they do of a hole in the perfect crystal (66% in r²SCAN and 64% in PBEsol). So some charge may have fallen towards that hole, or another final state may lie close by, and this shift is less sure.", "shift_eV": {"r²SCAN": -2.02, "HSE06": -2.17, "PBEsol": -1.74}, "agreement_between_methods": "The three methods agree on the sign. They span 0.43 eV, or 22% of their mean size.", "parts_in_r²SCAN_eV": {"initial_state": -1.0, "screening": -1.02}, "alignment_and_images_included_in_r²SCAN_eV": -0.38, "reference_sites_in_r²SCAN": [{"neighbours": "7 O at 2.04 to 2.25 Å", "Bader_charge_e": 2.65}]}], "structure_in_r²SCAN": {"shape": "One Zr lies on a 7-fold site of Hf, with 6 O at 2.11 to 2.30 Å. A 4-fold site of O is empty, 1.98 Å from the Zr. The empty site of O is of kind 1 of 2, which has 4 Hf at 2.14 to 2.25 Å in the perfect crystal.", "largest_force_eV_per_Å": 0.04, "triplet_above_the_closed_shell_at_this_structure_and_k_point_eV": 0.28, "nearest_and_most_shifted_atoms": {"columns": "atom, x, y and z (Å from the defect's middle), Bader charge (e), and initial-state shift (eV; Hf 4f, O 1s and Zr 3d) from its own site in the perfect crystal, or for one of the defect's own atoms from its reference", "rows": ["Zr1 0.732 -0.499 -0.440 +1.78 -1.97", "Hf2 -1.280 1.903 -0.888 +2.13 -1.00", "O3 1.551 -0.021 1.444 -1.31 -0.35", "O4 2.113 0.864 -1.335 -1.29 -0.65", "Hf5 0.394 1.557 1.970 +2.22 -1.11", "O6 2.585 -1.701 -0.228 -1.29 -0.60", "Hf7 -1.799 -1.035 1.637 +2.27 -0.70", "O8 -0.335 0.436 -2.184 -1.36 -0.38", "O9 -0.264 -2.225 0.676 -1.37 -0.48", "O10 0.153 -2.107 -1.978 -1.36 -0.55", "O11 -1.164 0.452 2.995 -1.38 -0.32", "O12 -0.278 3.097 0.686 -1.37 -0.35", "O13 -3.081 0.860 -1.243 -1.31 -0.46", "O14 -2.596 -1.740 -0.243 -1.30 -0.42", "O15 -3.539 0.032 1.373 -1.31 -0.30", "Hf16 3.284 -1.066 1.619 +2.62 -0.46", "O17 -2.561 3.458 -0.230 -1.30 -0.54", "Hf18 3.734 1.968 -1.001 +2.61 -0.51"]}, "references": {"Zr_Hf(0)": "One Zr lies on a 7-fold site of Hf, with 7 O at 2.05 to 2.26 Å."}, "primitive_cell_Å": ["5.1136 0.0000 -0.0068", "0.0000 5.1816 0.0000", "-0.8647 0.0000 5.2237"], "supercell_matrix": [[-1, 2, -1], [1, 2, 1], [2, -1, -1]], "nearest_image_Å": 12.4}, "run_times": ["r²SCAN relaxation in VASP, with core levels and a triplet's single point, 2 runs (143 to 144 atoms): 491 to 960 s each on 16 vCPUs (AMD EPYC, Intel Xeon).", "r²SCAN relaxation of the perfect cell in VASP, with core levels and Bader charges (144 atoms): 341 s on 16 vCPUs (AMD EPYC).", "r²SCAN single point in VASP, and its Bader charges in critic2, 3 runs (143 to 144 atoms): 203 to 399 s each on 16 vCPUs (AMD EPYC, Intel Xeon).", "r²SCAN single points without a core hole and with each, in VASP, from a semilocal warm-up, 4 runs (143 to 144 atoms): 433 to 1,299 s each on 16 vCPUs (AMD EPYC, Intel Xeon).", "HSE06 single point without a core hole, in VASP, from a semilocal warm-up, 3 runs (143 to 144 atoms): 1,096 to 2,156 s each on 16 vCPUs (AMD EPYC, Intel Xeon).", "HSE06 single point with a core hole, in VASP, from a semilocal warm-up, 7 runs (143 to 144 atoms): 1,254 to 2,193 s each on 16 vCPUs (AMD EPYC, Intel Xeon).", "PBEsol single points without a core hole and with each, in VASP, from a semilocal warm-up, 4 runs (143 to 144 atoms): 370 to 600 s each on 16 vCPUs (AMD EPYC, Intel Xeon).", "PBEsol single point without a core hole, in VASP, from a semilocal warm-up (144 atoms): 222 s on 16 vCPUs (AMD EPYC)."]}